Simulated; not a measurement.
{"film": "borophosphosilicate glass with three B and two P to 14 Si", "guest": "Ru", "method": "Plane-wave PAW DFT in our DFT code, at Γ, in fixed periodic cells with one added atom of the guest. Many starts were proposed by a learned potential, and r²SCAN found every structure here, with a cutoff of 330 eV, coarse grids and a held total spin. Energies are single points at those structures, with a free spin and the program's search for lower electronic states, in r²SCAN, r²SCAN+rVV10 and PBEsol at 570 eV, and in HSE06 and DD-PBE0 at 510 eV. (The cutoffs are smooth, and the program's warnings quote their upper ends, 10% higher.) Another method may prefer another site, spin or path than r²SCAN's. DD-PBE0 is PBE0 with 1/ε∞ of exact exchange, here 0.46. A full shell with a wide gap was tested for a magnetic state only in r²SCAN. There is no spin–orbit coupling, and no thermal or zero-point term. A cell's highest filled and lowest empty Kohn–Sham levels are given where they lie at the guest, shifted for its images, which can put them outside the gap.", "cells": "The film is modelled by 5 periodic cells, with no surface, which were chosen from 12 for a low energy and a wide gap. Each was built from chosen groups, with no dangling bond, by Wooten, Winer and Weaire's bond switching on our own rough springs, at a chosen 2.18 g/cm³, so its chemistry is assumed, and a deposited film has more defects. The learned potential PET-MAD-S 1.6 then relaxed each, with or without a brief anneal, and kept whichever of 40 or more local disturbances lowered it, and r²SCAN+rVV10 relaxed it to zero stress. This record uses 2 of them.", "check_against_measurements": "We found no measured energy of solution or charge level to check these against. Ten ions' bonds in silica, two silicate glasses and As₂Se₃ were a mean of 3.7% from those in X-ray absorption, and mostly too long, which missed our mark of 3%. The measured ions have compensating charges nearby, which these lack, and six are in a glass of another composition.", "known_errors": "Cells scatter by a median 0.14 eV, and in 10 trials another seed's first search moved the stablest energy by a mean of 0.15 eV (each about 6% of a typical one), and at worst by 0.65 eV. In cells four times as large, 9 energies at charge +1 moved by a mean of 0.02 eV (about 1%), 16 at +2 by 0.10 eV (2%), and 10 at higher charges by 0.25 eV (5%), and at worst by 0.53 eV. About a tenth of charged sites have a potential that is centred away from the guest, and can be further off. VASP's r²SCAN, at the same structures, differed from 21 energies of solution by a mean of 0.04 eV (1.5%). A search twice as hard found a site over 0.1 eV lower for 16 of 81 charges, and ended that much higher for 3. Real films have rarer and deeper sites, and other defects, than a few small cells do, and their density may differ.", "film_alone": {"atoms_in_a_cell": {"Si": 28, "B": 6, "P": 4, "O": 75}, "density_g_per_cm3": 2.26, "r²SCAN_permittivity_at_Γ_as_a_median_of_three_cells": {"static": 3.95, "optical": 2.19}, "gap_at_Γ_eV": {"r²SCAN": 5.89, "r²SCAN+rVV10": 5.76, "PBEsol": 5.25, "HSE06": 7.01, "DD-PBE0": 9.91}}, "definitions": "An energy of solution is that of moving one atom from its own crystal (hcp Ru, relaxed in each semilocal method on a dense mesh), or from the vacuum, to the lowest site found in a cell. Any electrons go to or from the middle of that method's gap. A real contact sets another Fermi level, and each eV higher adds the charge × 1 eV, so a negative energy needn't mean that the metal dissolves. A charge is the whole cell's, and needn't be the guest's oxidation state. Its images are corrected by Kumagai and Oba's scheme. Charges from −1 to +3 were tried. A learned potential relaxed over 100 starts in a cell, in its voids and its bonds, and at each charge r²SCAN relaxed the lowest few and some others. The guest replaces no atom, so a slow reaction with the film could end lower. A charge has values only if r²SCAN leaves no loose electron, hole or spin in the film in at least half of the cells, though the film's own bonds may take up or give a pair of electrons. A level under 0 or over the gap lies in a band. Two of the film's atoms count as bonded up to 0.33 Å over their covalent radii's sum, unless both are Si, Ge, B or P and they share two or more N, O or C neighbours. A bond is listed as broken or made only if their distance also changes by over 0.5 Å, and a metal's contacts with metals, Si or Ge aren't listed.", "stablest_charge_at_mid-gap": {"r²SCAN": "+1", "r²SCAN+rVV10": "+1", "PBEsol": "0", "HSE06": "+1", "DD-PBE0": "+1"}, "its_mean_energy_of_solution_eV": {"from_its_crystal": {"r²SCAN": 3.98, "r²SCAN+rVV10": 3.97, "PBEsol": 4.88}, "from_the_free_atom": {"r²SCAN": -2.29, "r²SCAN+rVV10": -2.7, "PBEsol": -2.89, "HSE06": -2.23, "DD-PBE0": -2.69}}, "references'_moments_μB": {"the_free_atom": 4.0}, "mean_charge_levels_over_the_valence_edge_eV": {"r²SCAN": {"+3/+2": -0.84, "+2/+1": 1.6, "+1/0": 3.12, "0/−1": 3.91}, "r²SCAN+rVV10": {"+3/+2": -0.79, "+2/+1": 1.61, "+1/0": 3.09, "0/−1": 3.88}, "PBEsol": {"+3/+2": -0.26, "+2/+1": 1.37, "+1/0": 2.2, "0/−1": 3.38}, "HSE06": {"+3/+2": -0.22, "+2/+1": 2.4, "+1/0": 4.21, "0/−1": 4.99}, "DD-PBE0": {"+3/+2": 1.02, "+2/+1": 4.22, "+1/0": 6.58, "0/−1": 7.02}}, "methods_agree_on": {"the_stablest_charge": false, "the_sign_from_its_crystal": true, "the_sign_from_the_free_atom": true}, "by_charge": {"−1": {"mean_from_its_crystal_eV": {"r²SCAN": 5.12, "r²SCAN+rVV10": 5.18, "PBEsol": 5.64}, "mean_from_the_free_atom_eV": {"r²SCAN": -1.15, "r²SCAN+rVV10": -1.49, "PBEsol": -2.13, "HSE06": -0.03, "DD-PBE0": 0.99}, "r²SCAN_lowest_sites": {"cell 1": {"from_its_crystal_eV": 5.02, "charge_correction_in_that_eV": 0.33, "film's_bonds_changed": {"broken": {"P–O": 2}, "made": {"B–O": 1}}, "neighbours_Å": "O 1.95, O 1.95, P 2.22", "guest's_Bader_charge_e": 0.95, "cell's_moment_μB": 3.0, "guest's_Hirshfeld_moment_μB": 2.34, "highest_filled_level": {"over_the_film's_valence_edge_eV": 3.15, "share_on_the_guest": 0.45}, "lowest_empty_level": {"over_the_film's_valence_edge_eV": 4.5, "share_on_the_guest": 0.78}, "atoms_within_3.6_Å_of_the_guest_xyz": "O 1.87 -0.12 -0.52; O -1.52 0.66 1.02; P -0.57 -2.13 -0.24; B -2.50 1.30 0.41; Si 2.67 1.25 -0.32; O 0.44 -0.93 2.85; O 0.04 -2.91 1.08; O 2.20 1.96 1.08; O 0.13 -2.78 -1.47; O -2.92 0.86 -0.84; O -0.46 3.28 0.00; O 0.52 1.62 3.12"}, "cell 2": {"from_its_crystal_eV": 5.22, "charge_correction_in_that_eV": 0.36, "film's_bonds_changed": {"broken": {"P–O": 1}}, "neighbours_Å": "O 2.00, P 2.15, O 2.24, O 2.33, Si 2.55", "guest's_Bader_charge_e": 0.37, "cell's_moment_μB": 1.0, "guest's_Hirshfeld_moment_μB": 0.93, "highest_filled_level": {"over_the_film's_valence_edge_eV": 3.98, "share_on_the_guest": 0.72}, "lowest_empty_level": {"over_the_film's_valence_edge_eV": 5.41, "share_on_the_guest": 0.8}, "atoms_within_3.6_Å_of_the_guest_xyz": "O 1.99 -0.26 0.06; P 0.34 2.12 -0.04; O -0.11 -2.23 -0.12; O -2.14 0.39 -0.83; Si -1.12 1.07 -2.03; O -0.30 2.44 -1.56; Si 2.74 -0.80 -1.20; P 0.57 -2.77 -1.32; O -0.63 -0.10 -3.09; O 1.94 2.47 -0.37; O -0.11 3.16 0.93; O 1.96 -2.20 -1.71; Si -3.34 0.82 0.18"}}}, "0": {"mean_from_its_crystal_eV": {"r²SCAN": 4.15, "r²SCAN+rVV10": 4.18, "PBEsol": 4.88}, "mean_from_the_free_atom_eV": {"r²SCAN": -2.12, "r²SCAN+rVV10": -2.49, "PBEsol": -2.89, "HSE06": -1.52, "DD-PBE0": -1.07}, "r²SCAN_lowest_sites": {"cell 1": {"from_its_crystal_eV": 4.1, "film's_bonds_changed": {"broken": {"Si–O": 1}}, "neighbours_Å": "O 1.95, O 2.08, Si 2.23", "guest's_Bader_charge_e": 0.27, "cell's_moment_μB": 2.0, "guest's_Hirshfeld_moment_μB": 1.84, "highest_filled_level": {"over_the_film's_valence_edge_eV": 3.13, "share_on_the_guest": 0.71}, "lowest_empty_level": {"over_the_film's_valence_edge_eV": 4.27, "share_on_the_guest": 0.82}, "atoms_within_3.6_Å_of_the_guest_xyz": "O 1.01 1.67 -0.01; O -1.18 -1.67 0.39; Si 1.87 -0.95 -0.75; O -1.14 1.90 2.13; O 0.75 0.47 3.12; O 1.60 -2.12 -1.88; O -1.97 1.44 -2.16; O 2.71 -1.77 0.43; O 3.01 0.03 -1.47; O -0.98 -1.89 -2.62; Si 1.41 3.02 -0.68; P -1.31 -3.14 0.29"}, "cell 2": {"from_its_crystal_eV": 4.2, "film's_bonds_changed": {"broken": {"P–O": 1}}, "neighbours_Å": "O 1.95, P 2.18, O 2.18", "guest's_Bader_charge_e": 0.76, "cell's_moment_μB": 2.0, "guest's_Hirshfeld_moment_μB": 1.8, "highest_filled_level": {"over_the_film's_valence_edge_eV": 2.38, "share_on_the_guest": 0.69}, "lowest_empty_level": {"over_the_film's_valence_edge_eV": 3.75, "share_on_the_guest": 0.84}, "atoms_within_3.6_Å_of_the_guest_xyz": "O 1.87 -0.16 -0.53; P -0.02 2.05 -0.74; O -0.54 -1.87 -0.98; O -0.70 2.99 0.17; O -0.63 2.10 -2.26; O 1.46 2.58 -1.10; Si 2.48 -0.71 -1.88; P 0.20 -2.62 -2.03; O -2.77 0.63 -1.78; O 1.62 -2.09 -2.30; O -2.44 -1.81 1.93"}}}, "+1": {"mean_from_its_crystal_eV": {"r²SCAN": 3.98, "r²SCAN+rVV10": 3.97, "PBEsol": 5.31}, "mean_from_the_free_atom_eV": {"r²SCAN": -2.29, "r²SCAN+rVV10": -2.7, "PBEsol": -2.46, "HSE06": -2.23, "DD-PBE0": -2.69}, "r²SCAN_lowest_sites": {"cell 1": {"from_its_crystal_eV": 3.88, "charge_correction_in_that_eV": 0.41, "film's_bonds_changed": "none", "neighbours_Å": "O 2.12, O 2.13, O 2.60", "guest's_Bader_charge_e": 0.82, "cell's_moment_μB": 3.0, "guest's_Hirshfeld_moment_μB": 2.74, "highest_filled_level": {"over_the_film's_valence_edge_eV": 2.72, "share_on_the_guest": 0.85}, "lowest_empty_level": {"over_the_film's_valence_edge_eV": 4.14, "share_on_the_guest": 0.83}, "atoms_within_3.6_Å_of_the_guest_xyz": "O -0.39 1.31 -1.61; O 0.52 -1.79 1.03; O -1.74 -1.58 -1.10; O 2.91 0.90 -0.30; O 0.44 -2.04 -2.55; O 0.77 1.64 2.84; Si -1.14 -1.82 -2.60; O 2.68 -1.51 -1.40; P 0.32 -3.25 0.95; O 0.14 3.38 0.81; O -1.71 2.17 2.17; P -0.93 2.42 -2.42; Si -2.33 -2.72 -0.09"}, "cell 2": {"from_its_crystal_eV": 4.08, "charge_correction_in_that_eV": 0.41, "film's_bonds_changed": "none", "neighbours_Å": "O 2.27, O 2.31, O 2.39", "guest's_Bader_charge_e": 0.81, "cell's_moment_μB": 3.0, "guest's_Hirshfeld_moment_μB": 2.76, "highest_filled_level": {"over_the_film's_valence_edge_eV": 2.62, "share_on_the_guest": 0.87}, "lowest_empty_level": {"over_the_film's_valence_edge_eV": 4.12, "share_on_the_guest": 0.87}, "atoms_within_3.6_Å_of_the_guest_xyz": "O -0.24 -0.83 -2.10; O 0.24 2.19 -0.70; O -1.97 -1.02 0.88; O -0.32 0.67 2.74; O 1.30 -1.32 2.34; O 1.94 1.10 -2.13; P 1.01 2.35 -1.95; Si -3.10 0.19 0.90; Si 0.16 -0.76 3.34; Si -2.32 -2.56 0.41; O -3.37 0.64 -0.61; O -2.63 1.40 1.83; P 0.51 -1.70 -3.02; O -0.96 -3.40 0.29"}}}, "+2": {"mean_from_its_crystal_eV": {"r²SCAN": 5.32, "r²SCAN+rVV10": 5.24, "PBEsol": 6.57}, "mean_from_the_free_atom_eV": {"r²SCAN": -0.95, "r²SCAN+rVV10": -1.43, "PBEsol": -1.2, "HSE06": -1.13, "DD-PBE0": -1.95}, "r²SCAN_lowest_sites": {"cell 1": {"from_its_crystal_eV": 5.06, "charge_correction_in_that_eV": 1.62, "film's_bonds_changed": "none", "neighbours_Å": "O 2.02, O 2.03, O 2.59, O 2.65, O 2.66", "guest's_Bader_charge_e": 1.41, "cell's_moment_μB": 4.0, "guest's_Hirshfeld_moment_μB": 3.42, "highest_filled_level": {"over_the_film's_valence_edge_eV": -0.68, "share_on_the_guest": 0.91}, "lowest_empty_level": {"over_the_film's_valence_edge_eV": 0.84, "share_on_the_guest": 0.8}, "atoms_within_3.6_Å_of_the_guest_xyz": "O -0.69 1.38 -1.30; O 0.27 -1.64 1.16; O 0.17 -1.79 -1.87; O 2.49 0.91 0.06; O -2.10 -1.47 -0.71; O 2.56 -1.52 -1.04; Si -1.43 -1.78 -2.18; P 0.06 -3.14 1.18; O 0.23 1.89 2.87; Si 3.42 -0.44 -0.23; Si 1.72 -2.03 -2.30; P -1.22 2.48 -2.19"}, "cell 2": {"from_its_crystal_eV": 5.58, "charge_correction_in_that_eV": 1.66, "film's_bonds_changed": "none", "neighbours_Å": "O 2.13, O 2.15, O 2.25", "guest's_Bader_charge_e": 1.41, "cell's_moment_μB": 4.0, "guest's_Hirshfeld_moment_μB": 3.48, "highest_filled_level": {"over_the_film's_valence_edge_eV": -0.8, "share_on_the_guest": 0.86}, "lowest_empty_level": {"over_the_film's_valence_edge_eV": 0.36, "share_on_the_guest": 0.83}, "atoms_within_3.6_Å_of_the_guest_xyz": "O 0.26 1.99 -0.70; O -0.14 -0.88 -1.96; O -1.88 -0.99 0.76; O -0.28 0.66 2.64; O 1.26 -1.34 2.30; O 1.98 1.07 -2.17; P 1.04 2.30 -1.96; Si -3.08 0.19 0.85; O -2.56 1.40 1.77; Si 0.15 -0.76 3.34; Si -2.29 -2.57 0.37; O -3.35 0.63 -0.65; P 0.55 -1.73 -2.99; O -0.94 -3.41 0.27"}}}, "+3": {"mean_from_its_crystal_eV": {"r²SCAN": 9.1, "r²SCAN+rVV10": 8.91, "PBEsol": 9.45}, "mean_from_the_free_atom_eV": {"r²SCAN": 2.83, "r²SCAN+rVV10": 2.24, "PBEsol": 1.69, "HSE06": 2.6, "DD-PBE0": 1.98}, "r²SCAN_lowest_sites": {"cell 1": {"from_its_crystal_eV": 8.88, "charge_correction_in_that_eV": 3.37, "film's_bonds_changed": {"broken": {"Si–O": 1}, "made": {"Si–O": 1}}, "neighbours_Å": "O 1.82, O 2.02, O 2.19, O 2.19, O 2.49", "guest's_Bader_charge_e": 1.65, "cell's_moment_μB": 3.0, "guest's_Hirshfeld_moment_μB": 2.36, "highest_filled_level": {"over_the_film's_valence_edge_eV": -2.11, "share_on_the_guest": 0.77}, "lowest_empty_level": {"over_the_film's_valence_edge_eV": -0.69, "share_on_the_guest": 0.72}, "atoms_within_3.6_Å_of_the_guest_xyz": "O -0.19 -1.55 -0.94; O 1.06 0.90 -1.47; O -0.91 -1.09 1.66; O -0.13 2.05 0.77; O -2.12 1.22 -0.45; Si -1.28 2.58 -0.28; B -0.46 -2.46 1.56; B 0.41 -2.25 -2.01; O 0.85 -2.70 1.46; P 0.66 2.06 -2.37; O 2.92 -1.10 1.11; Si 1.11 2.56 1.81; O -1.84 1.04 2.64; O -0.51 2.87 -1.71; P -2.07 -0.39 2.65; O 1.36 1.41 2.92"}, "cell 2": {"from_its_crystal_eV": 9.31, "charge_correction_in_that_eV": 3.51, "film's_bonds_changed": {"broken": {"Si–O": 2}, "made": {"Si–O": 2}}, "neighbours_Å": "O 1.89, O 1.93, O 2.08, O 2.11, O 2.20", "guest's_Bader_charge_e": 1.56, "cell's_moment_μB": 1.0, "guest's_Hirshfeld_moment_μB": 0.76, "highest_filled_level": {"over_the_film's_valence_edge_eV": -1.3, "share_on_the_guest": 0.73}, "lowest_empty_level": {"over_the_film's_valence_edge_eV": -0.01, "share_on_the_guest": 0.7}, "atoms_within_3.6_Å_of_the_guest_xyz": "O -1.57 0.83 0.66; O 1.01 1.03 -1.28; O 1.44 0.57 1.39; O -0.45 -1.67 1.21; O -1.58 -0.34 -1.49; Si -2.72 0.27 -0.40; O 0.64 -2.78 -1.01; Si -0.35 -3.04 0.23; P 1.27 2.53 -1.26; P 1.57 0.25 2.84; Si -0.69 -1.45 2.85; O 0.85 3.20 0.04; O 0.15 -0.15 3.38; Si -1.26 -0.52 -3.12"}}}}, "run_times": ["the guest's starting places, by geometry alone, 2 runs: 13 to 14 s each on 4 vCPUs (AMD EPYC).", "relaxations with a learned potential, and not DFT, 20 runs (114 atoms): 5 to 46 s each on one shared H100.", "relaxations at each charge, in r²SCAN at the searches' cutoff, in our DFT code, 2 runs (114 atoms): 7,166 to 8,791 s each on 16 vCPUs (Intel Xeon, Intel Xeon 6975P-C).", "single points in r²SCAN, then r²SCAN+rVV10, then PBEsol, with the search for lower states, in our DFT code, 12 runs (113 to 114 atoms): 68 to 1,190 s each on 8 vCPUs (AMD EPYC, Intel Xeon).", "single points in HSE06, then DD-PBE0, with the search for lower states, in our DFT code, 2 runs (113 atoms): 15 to 17 s each on one H200.", "single points in HSE06, then DD-PBE0, with the search for lower states, in our DFT code, 10 runs (114 atoms): 42 to 79 s each on one H100.", "relaxations of the film with the guest taken out, in r²SCAN at the searches' cutoff, in our DFT code, 2 runs (113 atoms): 2,947 to 3,615 s each on 4 vCPUs (Intel Xeon).", "single points in r²SCAN, with the search for lower states, in our DFT code, 2 runs (113 atoms): 59 to 151 s each on 8 vCPUs (AMD EPYC, Intel Xeon).", "the free atom in r²SCAN, in our DFT code (1 atoms): 29 s on 8 vCPUs (AMD EPYC).", "the free atom in r²SCAN+rVV10, in our DFT code (1 atoms): 34 s on 8 vCPUs (AMD EPYC).", "the free atom in PBEsol, in our DFT code (1 atoms): 9 s on 8 vCPUs (AMD EPYC).", "the free atom in HSE06, in our DFT code (1 atoms): 70 s on 8 vCPUs (AMD EPYC).", "the free atom in DD-PBE0, in our DFT code (1 atoms): 131 s on 8 vCPUs (AMD EPYC).", "the guest's own crystal, relaxed in r²SCAN, in our DFT code (2 atoms): 16 s on 8 vCPUs (AMD EPYC).", "the guest's own crystal, relaxed in r²SCAN+rVV10, in our DFT code (2 atoms): 17 s on 8 vCPUs (AMD EPYC).", "the guest's own crystal, relaxed in PBEsol, in our DFT code (2 atoms): 9 s on 8 vCPUs (AMD EPYC)."]}